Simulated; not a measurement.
{"property": "core-level binding energies and their shifts (XPS)", "surface": "bare Mo(110)", "species": "CF2 (difluorocarbene), after a reaction on the surface. It is split into CF (bonded to the surface's Mo) and F (bonded to the surface's Mo). Within the adsorbate 1 C–F bond opened.", "structure_from": "r²SCAN+rVV10 in our DFT code relaxed it, after a search with a learned potential. That search was for the whole adsorbate and met this product on the way, so other products may lie lower, and the barrier to it wasn't calculated. In that functional it lies at -5.26 eV from the clean slab and the free adsorbate.", "series": ["Core levels of the products of the adsorption of CFx on bare Mo(110), changing the number of F", "Core levels of the products of the adsorption of CF2 on the close-packed faces of bare metals, changing the metal", "Core levels of the products of the adsorption of CF2 on the metals, nitrides and oxides that meet in selective deposition, changing the surface"], "slab": "The slab was cut from the bulk crystal, with 4 atomic layers. The lowest 2 are held at the bulk's places. Here its cell has 64 Mo, C and 2 F in all, on 1.12 nm², which makes 0.89 of the added species per nm².", "definition": "A binding energy is the energy that takes one electron out of that atom's core shell, with the other electrons relaxed and the nuclei held, as in the main line of an X-ray photoelectron spectrum (XPS). It counts from the Fermi level. For a shift from a gas, the clean face's work function is added. A shift is this line less the other, so that a positive one is a higher binding energy. Its initial-state part is the change in the depth of the shell's Kohn–Sham level without a hole, and its final-state part is the rest, which is negative where the hole is better screened. Satellites, multiplets and vibrations are left out.", "method": "Plane-wave PAW DFT in VASP 6.6.1, in r²SCAN, RPBE and PBEsol, all on that one structure, with a cutoff of 450 eV, real-space projectors, Gaussian smearing of 0.15 eV, a Γ-centred 3×3 mesh, and the Coulomb kernel cut off across the vacuum. The PAW files are Mo_sv, C and F. Each energy is the difference of two self-consistent total energies, with and without the hole (ΔSCF). The hole is spherical and has no spin, and the rest of the core is frozen. The runs have no spin. The electron goes to the Fermi level. Our own classical correction, for a charge and its mirror image with the calculated dipole, takes out the repulsion of the hole's periodic images. Charges are Bader's, from critic2, and count the hole's own. They're only a rough guide to a shift, since a hole makes its atom's basin swell, and the border between two atoms of one element moves easily. So a species' gain of Bader electrons overstates what the hole draws from the slab, most of all where its atom is bonded to the surface. A bond here is a distance within about 0.4 Å of the sum of two covalent radii.", "scale": "The calculation gives only differences, so each functional is made to match one measured line of each element, which no shift depends on: F 1s at 694.31 eV in HF gas (as given by Beach, 1985); C 1s at 290.84 eV in CH4 gas (as given by Wang and Chong, 2025); Mo 3d5/2 at 227.9 eV from the Fermi level in molybdenum (as given by the X-Ray Data Booklet).", "known_errors": "Our lab check was on faces of metals, clean and with atoms or small molecules. r²SCAN missed 19 measured shifts of the substrate's own top atoms by 0.07 eV on average, or 20% of their mean size (RPBE by 0.06 eV and PBEsol by 0.06 eV), and by 0.1 at most, and had the right sign in 15 of the 15 of 0.2 eV or more. It missed 34 binding energies by 0.20 eV on average, or 0.05% (RPBE by 0.26 eV and PBEsol by 0.27 eV), and by 0.7 at most. In a change of those from one species or surface to another it missed by 0.29 eV, or 23% of the changes' mean size. That met our own marks. It had no case like this one, with such a species on this sort of substrate, so these values' errors may be larger. On the molecules by which we chose the PAW files, r²SCAN's shifts differed on average from those of all-electron PySCF, whose whole core relaxes, by 0.03 eV for F (3%; 8 molecules; 0.01 eV in the final-state part alone), 0.05 eV for C (1%; 10 molecules; 0.03 eV in the final-state part alone) and 0.17 eV for Mo (3%; 4 molecules; 0.04 eV in the final-state part alone). In tests on Al, Cu or Ru, a line moved by 0.02 eV on average and 0.07 at most with the holes twice as far apart, at the same coverage (6 holes, in PBEsol); by 0.01 eV on average and 0.02 at most with a finer k-mesh (6 holes, in PBEsol); by 0.04 eV on average and 0.14 at most with a cutoff of 600 eV and exact projectors (6 holes, in r²SCAN). At the top of a tall species the holes' distance moved one by 0.11 eV. No thicker slab of a metal was tested. No shift of a surface species from a free molecule was checked against measurements, and such a one also has the error of the face's vacuum level. The lines are for this coverage, and include the field of the species in the other cells. In three PBEsol tests outside metals, a quarter of the coverage moved a line by 0.14 to 0.37 eV, or 14 to 27% of the species' change to the vacuum level. A line also depends on its structure: bonds 0.02 Å shorter moved one molecule's Hf 4f by 0.22 eV.", "substrate": {"about": "Its own lines are of a hole in a supercell of 64 atoms of the bulk crystal, at the slab's calculated lattice. The scales' crystals have lattices of their own, so even a pure metal's line can differ a little from the one that sets its scale.", "binding_energy_eV": {"Mo 3d5/2": {"r²SCAN": 227.9, "RPBE": 227.9, "PBEsol": 227.9}}, "clean_face's_work_function_eV": {"r²SCAN": 4.63, "RPBE": 4.45, "PBEsol": 4.74}, "work_function_with_the_species_in_r²SCAN_eV": 4.85}, "lines": [{"line": "F 1s", "atom": "F1", "which_is": "F, bonded to 3 Mo of the surface", "atoms_like_it_with_itself": 1, "bond_lengths_ang": {"surface Mo": [2.14, 2.27, 2.29]}, "height_over_the_clean_face's_outermost_heavy_atom_ang": 1.5, "binding_energy_eV": {"r²SCAN": 684.64, "RPBE": 684.6, "PBEsol": 684.72}, "shifts": [{"from": "free CF2's F bonded to C", "eV": {"r²SCAN": -6.21, "RPBE": -6.31, "PBEsol": -6.06}, "initial-state_part_in_r²SCAN_eV": -1.69, "final-state_part_in_r²SCAN_eV": -4.52}], "in_r²SCAN": {"bader_charge_without_and_with_the_hole_e": [-0.75, -0.09], "species'_gain_of_bader_electrons_with_the_hole": 0.34, "correction_for_the_hole's_images_already_included_eV": 0.0}}, {"line": "C 1s", "atom": "C2", "which_is": "C in CF, bonded to F, and to 4 Mo of the surface", "atoms_like_it_with_itself": 1, "bond_lengths_ang": {"F": [1.36], "surface Mo": [2.07, 2.08, 2.48, 2.5]}, "height_over_the_clean_face's_outermost_heavy_atom_ang": 1.3, "binding_energy_eV": {"r²SCAN": 284.34, "RPBE": 284.41, "PBEsol": 284.64}, "shifts": [{"from": "free CF2's C bonded to 2 F", "eV": {"r²SCAN": -9.23, "RPBE": -9.01, "PBEsol": -8.73}, "initial-state_part_in_r²SCAN_eV": -3.06, "final-state_part_in_r²SCAN_eV": -6.17}], "in_r²SCAN": {"bader_charge_without_and_with_the_hole_e": [-0.33, -0.69], "species'_gain_of_bader_electrons_with_the_hole": 1.08, "correction_for_the_hole's_images_already_included_eV": 0.0}}, {"line": "F 1s", "atom": "F3", "which_is": "F in CF, bonded to C", "atoms_like_it_with_itself": 1, "bond_lengths_ang": {"C": [1.36]}, "height_over_the_clean_face's_outermost_heavy_atom_ang": 2.7, "binding_energy_eV": {"r²SCAN": 685.16, "RPBE": 685.21, "PBEsol": 685.25}, "shifts": [{"from": "free CF2's F bonded to C", "eV": {"r²SCAN": -5.7, "RPBE": -5.7, "PBEsol": -5.54}, "initial-state_part_in_r²SCAN_eV": -1.75, "final-state_part_in_r²SCAN_eV": -3.95}], "in_r²SCAN": {"bader_charge_without_and_with_the_hole_e": [-0.66, -0.01], "species'_gain_of_bader_electrons_with_the_hole": 0.79, "correction_for_the_hole's_images_already_included_eV": -0.02}}, {"line": "Mo 3d5/2", "atom": "Mo4", "which_is": "surface Mo bonded to 10 Mo, and to C of the species", "atoms_like_it_with_itself": 4, "bond_lengths_ang": {"Mo": "2.64 to 3.28", "species C": [2.07]}, "height_over_the_clean_face's_outermost_heavy_atom_ang": 0.0, "binding_energy_eV": {"r²SCAN": 227.74, "RPBE": 227.72, "PBEsol": 227.71}, "shifts": [{"from": "the substrate's own line", "eV": {"r²SCAN": -0.15, "RPBE": -0.18, "PBEsol": -0.19}, "initial-state_part_in_r²SCAN_eV": -0.11, "final-state_part_in_r²SCAN_eV": -0.04}], "in_r²SCAN": {"bader_charge_without_and_with_the_hole_e": [0.27, -0.2], "range_of_the_like_atoms'_initial-state_shifts_from_this_one_eV": [0.0, 0.16], "correction_for_the_hole's_images_already_included_eV": 0.0}}, {"line": "Mo 3d5/2", "atom": "Mo5", "which_is": "surface Mo bonded to 10 Mo, and to F of the species", "atoms_like_it_with_itself": 3, "bond_lengths_ang": {"Mo": "2.67 to 3.18", "species F": [2.29]}, "height_over_the_clean_face's_outermost_heavy_atom_ang": 0.0, "binding_energy_eV": {"r²SCAN": 227.83, "RPBE": 227.8, "PBEsol": 227.82}, "shifts": [{"from": "the substrate's own line", "eV": {"r²SCAN": -0.06, "RPBE": -0.09, "PBEsol": -0.08}, "initial-state_part_in_r²SCAN_eV": 0.12, "final-state_part_in_r²SCAN_eV": -0.18}], "in_r²SCAN": {"bader_charge_without_and_with_the_hole_e": [0.12, -0.29], "range_of_the_like_atoms'_initial-state_shifts_from_this_one_eV": [-0.09, 0.03], "correction_for_the_hole's_images_already_included_eV": 0.0}}], "agreement_of_the_functionals": {"shifts_whose_sign_they_agree_on": 4, "shifts_whose_sign_they_disagree_on": 0, "other_shifts_within_0.1_eV_of_zero_in_one_or_more": 1, "their_mean_span": "0.19 eV, or 5% of the shifts' mean size"}, "clean_face's_top_atoms'_binding_energies_in_r²SCAN_eV": ["Mo bonded to 10 Mo, 0.0 Å deep: 227.71", "Mo bonded to 14 Mo, 2.1 Å deep: 228.03"], "structure": {"about": "In Å, with z along the outward normal. The atoms with lines are numbered, and the rest of the species and the slab's nearest atoms follow.", "cell_ang": [[10.891, 0.0, 0.0], [-3.63, 10.268, 0.0], [0.0, 0.0, 20.0]], "atoms": ["F1 0.00 0.00 0.00", "C2 4.83 0.43 -0.18", "F3 4.83 0.44 1.18", "Mo4 3.90 -0.91 -1.46", "Mo5 -1.58 -0.83 -1.44", "Mo 5.79 1.76 -1.45", "Mo 1.26 -0.92 -1.47", "Mo 0.30 1.73 -1.44", "Mo 3.10 1.68 -1.43", "Mo 6.63 -0.81 -1.40", "Mo -2.44 -2.13 -3.60", "Mo -0.60 0.42 -3.59", "Mo 3.01 -2.18 -3.67", "Mo 4.85 -3.44 -1.48", "Mo 4.84 0.42 -3.63", "Mo -2.47 1.75 -1.48", "Mo -0.61 -3.45 -1.49", "Mo -3.33 0.43 -3.60", "Mo 2.12 0.41 -3.59", "Mo 2.11 -3.41 -1.50", "Mo 5.74 -2.15 -3.60", "Mo -3.33 -3.40 -1.48", "Mo 0.29 -2.14 -3.60"]}, "run_times": ["the ground state of a slab in VASP, in PBEsol and then RPBE and then r²SCAN (67 atoms): 3,029 s on 16 vCPUs (AMD EPYC).", "a core hole of a slab in VASP, in PBEsol and then RPBE and then r²SCAN, 5 runs (67 atoms): 1,671 to 3,604 s each on 16 vCPUs (AMD EPYC, Intel Xeon)."]}